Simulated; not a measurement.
{"formula": "Nb2FePdSn2", "space_group": "I-42d", "property": "effective masses", "method": {"name": "r²SCAN without spin–orbit coupling or phonons, as the bare bands' conductivity masses, averaged over each edge's carriers at 300 K", "program": "The DFT code and BoltzTraP2 26.3.1", "known_error": "We have no test on the edges of a gap that may lie between d levels, whose masses depend strongly on the functional."}, "notes": ["A carrier's mass is the harmonic mean over directions.", "The distance to the next band is the least at one k-point, among the states within 0.1 eV of the edge.", "Coordinates of k are in the reciprocal axes of the conventional cell.", "The remaining notes are on the crystal's structure and ground state.", "r²SCAN puts the magnetic metals Cr, Fe and Co too low in energy beside many of their compounds, so one that has been made can seem unstable, most of all where that element is among its competing phases.", "In an intermetallic compound, boride, carbide or silicide of a transition metal, the gap in r²SCAN can be too wide as well as too narrow."], "structure": {"cell": {"a": 6.101, "c": 12.091}, "sites": [["Nb", "8d", 0.2289, 0.25, 0.125], ["Fe", "4a", 0, 0, 0], ["Pd", "4b", 0, 0, 0.5], ["Sn", "8d", 0.7554, 0.25, 0.125]], "relaxed_in": "r²SCAN", "starting_structure": "a calculated one from the Open Quantum Materials Database"}, "values": {"electron_mass_mₑ": 1.1, "electron_masses_by_direction_mₑ": {"in the ab plane": 0.94, "along c": 1.4}, "electron_density_of_states_mass_mₑ": 1.7, "effective_density_of_conduction_states_at_300_K_per_cm3": 5.6e+19, "conduction_bottom_at": "near k = (0, 0, 0.81)", "distance_to_the_next_conduction_band_eV": 0.0, "hole_mass_mₑ": 1.6, "hole_masses_by_direction_mₑ": {"in the ab plane": 1.1, "along c": 16}, "hole_density_of_states_mass_mₑ": 5.8, "effective_density_of_valence_states_at_300_K_per_cm3": 3.5e+20, "valence_top_at": "near k = (0.47, 0.47, 0.59)", "distance_to_the_next_valence_band_eV": 0.0}, "ground_state": {"method": "r²SCAN", "program": "dft", "energy_above_hull_meV_per_atom": 48, "magnetic_order": "none"}, "run_times": {"this_property": ["r²SCAN single point with band energies, 2 runs (12 atoms, 5×5×5 k-mesh): 20 s (bands at 2 k-points) and 22 s (bands at 30 k-points) on 4 vCPUs (AMD EPYC).", "r²SCAN single point with band energies, 5 runs (12 atoms, 5×5×5 k-mesh): from 22 s (bands at 185 k-points) to 32 s (bands at 320 k-points) on 16 vCPUs (AMD EPYC), summing to 2.3 min.", "BoltzTraP2, band interpolation and Boltzmann transport (12 atoms, 8 bands, 524 irreducible k-points): 21 s on 4 vCPUs (AMD EPYC).", "Together these used 41 vCPU-minutes."]}}